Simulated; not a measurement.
{"property": "core-level binding energies and their shifts (XPS)", "surface": "bare Al(111)", "species": "What this step leaves on the surface.", "step": "Dissociative adsorption, on bare Al(111): MoF₆ dissociates at its bond to F", "equation": "MoF₆ → MoF₅* + F*", "notation": "A star marks what is bound to the surface.", "molecules": ["MoF₆, molybdenum hexafluoride"], "structure_from": "r²SCAN+rVV10 in our DFT code relaxed it, after a search with a learned potential. In that functional the step's energy is -4.24 eV, where a negative one is downhill. That doesn't show that the step occurs, and the product may have lower forms.", "series": ["Core levels after a step on several surfaces: MoF₆ dissociates at its bond to F, changing the surface", "Core levels after a step on bare Al(111): MF₆ dissociates at its bond to F, changing the central atom M", "Core levels after a step on bare Al(111): MoL₆ dissociates at its bond to L, changing the ligand L"], "slab": "The slab was cut from the bulk crystal, with 4 atomic layers. The lowest 2 are held at the bulk's places. Here its cell has 64 Al, Mo and 6 F in all, on 1.10 nm², which makes 0.91 of the added species per nm².", "definition": "A binding energy is the energy that takes one electron out of that atom's core shell, with the other electrons relaxed and the nuclei held, as in the main line of an X-ray photoelectron spectrum (XPS). It counts from the Fermi level. For a shift from a gas, the clean face's work function is added. A shift is this line less the other, so that a positive one is a higher binding energy. Its initial-state part is the change in the depth of the shell's Kohn–Sham level without a hole, and its final-state part is the rest, which is negative where the hole is better screened. Satellites, multiplets and vibrations are left out.", "method": "Plane-wave PAW DFT in VASP 6.6.1, in r²SCAN, RPBE and PBEsol, all on that one structure, with a cutoff of 450 eV, real-space projectors, Gaussian smearing of 0.15 eV, a Γ-centred 3×3 mesh, and the Coulomb kernel cut off across the vacuum. The PAW files are Al_GW, Mo_sv and F. Each energy is the difference of two self-consistent total energies, with and without the hole (ΔSCF). The hole is spherical and has no spin, and the rest of the core is frozen. The runs are spin-polarised, with a free moment. The electron goes to the Fermi level. Our own classical correction, for a charge and its mirror image with the calculated dipole, takes out the repulsion of the hole's periodic images. Charges are Bader's, from critic2, and count the hole's own. They're only a rough guide to a shift, since a hole makes its atom's basin swell, and the border between two atoms of one element moves easily. So a species' gain of Bader electrons overstates what the hole draws from the slab, most of all where its atom is bonded to the surface. A bond here is a distance within about 0.4 Å of the sum of two covalent radii.", "scale": "The calculation gives only differences, so each functional is made to match one measured line of each element, which no shift depends on: Mo 3d5/2 at 227.9 eV from the Fermi level in molybdenum (as given by the X-Ray Data Booklet); F 1s at 694.31 eV in HF gas (as given by Beach, 1985); Al 2p3/2 at 72.7 eV from the Fermi level in aluminium (as given by Preobrajenski et al., 2021).", "known_errors": "Our lab check was on faces of metals, clean and with atoms or small molecules. r²SCAN missed 19 measured shifts of the substrate's own top atoms by 0.07 eV on average, or 20% of their mean size (RPBE by 0.06 eV and PBEsol by 0.06 eV), and by 0.1 at most, and had the right sign in 15 of the 15 of 0.2 eV or more. It missed 34 binding energies by 0.20 eV on average, or 0.05% (RPBE by 0.26 eV and PBEsol by 0.27 eV), and by 0.7 at most. In a change of those from one species or surface to another it missed by 0.29 eV, or 23% of the changes' mean size. That met our own marks. It had no case like this one, with such a species on this sort of substrate, so these values' errors may be larger. A transition metal's own line in a compound is less sure: r²SCAN missed 6 measured shifts of Ti, Cr, Fe and Co between gases by 0.45 eV on average, or 18% (HSE06 by 0.30 eV). The scale of Mo is set in a metallic crystal, and carries over to other materials less well. On such scales r²SCAN's binding energies of gases were off from measurements by -0.1 to +0.1 eV for Sn, -1.2 to -0.3 eV for Ti, -1.1 to -0.3 eV for Cr, +0.3 to +0.4 eV for Fe and +0.2 to +0.9 eV for Co (at most 0.3%), and no other element was tested. A distance between such a line and another element's has that error too, and shifts between like compounds should be surer. On the molecules by which we chose the PAW files, r²SCAN's shifts differed on average from those of all-electron PySCF, whose whole core relaxes, by 0.17 eV for Mo (3%; 4 molecules; 0.04 eV in the final-state part alone), 0.03 eV for F (3%; 8 molecules; 0.01 eV in the final-state part alone) and 0.15 eV for Al (6%; 6 molecules; 0.09 eV in the final-state part alone). In tests on Al, Cu or Ru, a line moved by 0.02 eV on average and 0.07 at most with the holes twice as far apart, at the same coverage (6 holes, in PBEsol); by 0.01 eV on average and 0.02 at most with a finer k-mesh (6 holes, in PBEsol); by 0.04 eV on average and 0.14 at most with a cutoff of 600 eV and exact projectors (6 holes, in r²SCAN). At the top of a tall species the holes' distance moved one by 0.11 eV. No thicker slab of a metal was tested. No shift of a surface species from a free molecule was checked against measurements, and such a one also has the error of the face's vacuum level. The lines are for this coverage, and include the field of the species in the other cells. In three PBEsol tests outside metals, a quarter of the coverage moved a line by 0.14 to 0.37 eV, or 14 to 27% of the species' change to the vacuum level. A line also depends on its structure: bonds 0.02 Å shorter moved one molecule's Hf 4f by 0.22 eV.", "substrate": {"about": "Its own lines are of a hole in a supercell of 64 atoms of the bulk crystal, at the slab's calculated lattice. The scales' crystals have lattices of their own, so even a pure metal's line can differ a little from the one that sets its scale.", "binding_energy_eV": {"Al 2p3/2": {"r²SCAN": 72.65, "RPBE": 72.64, "PBEsol": 72.64}}, "clean_face's_work_function_eV": {"r²SCAN": 4.07, "RPBE": 3.97, "PBEsol": 4.1}, "work_function_with_the_species_in_r²SCAN_eV": 5.14}, "lines": [{"line": "Mo 3d5/2", "atom": "Mo1", "which_is": "Mo in F5Mo, bonded to 5 F, and to Al of the surface", "atoms_like_it_with_itself": 1, "bond_lengths_ang": {"F": [1.9, 2.07, 2.11, 2.14, 2.17], "surface Al": [2.68]}, "height_over_the_clean_face's_outermost_heavy_atom_ang": 2.3, "doubt": "The atom has a moment, so its measured line is split by the hole's spin, and this is only about the mean of those parts.", "binding_energy_eV": {"r²SCAN": 229.11, "RPBE": 228.89, "PBEsol": 228.82}, "shifts": [{"from": "free MoF6's Mo bonded to 6 F", "eV": {"r²SCAN": -10.5, "RPBE": -10.06, "PBEsol": -9.99}, "initial-state_part_in_r²SCAN_eV": -6.4, "final-state_part_in_r²SCAN_eV": -4.1}], "in_r²SCAN": {"bader_charge_without_and_with_the_hole_e": [1.57, 1.21], "species'_gain_of_bader_electrons_with_the_hole": 1.24, "moment_without_and_with_the_hole_muB": [2.21, 1.39], "correction_for_the_hole's_images_already_included_eV": 0.0}}, {"line": "F 1s", "atom": "F2", "which_is": "F, bonded to 2 Al of the surface", "atoms_like_it_with_itself": 1, "bond_lengths_ang": {"surface Al": [1.82, 1.9]}, "height_over_the_clean_face's_outermost_heavy_atom_ang": 1.4, "binding_energy_eV": {"r²SCAN": 686.11, "RPBE": 685.92, "PBEsol": 686.04}, "shifts": [{"from": "free MoF6's F bonded to Mo", "eV": {"r²SCAN": -2.96, "RPBE": -3.0, "PBEsol": -2.96}, "initial-state_part_in_r²SCAN_eV": -0.79, "final-state_part_in_r²SCAN_eV": -2.17}], "in_r²SCAN": {"bader_charge_without_and_with_the_hole_e": [-0.98, -0.2], "species'_gain_of_bader_electrons_with_the_hole": 0.29, "correction_for_the_hole's_images_already_included_eV": 0.0}}, {"line": "F 1s", "atom": "F3", "which_is": "F in F5Mo, bonded to Mo, and to Al of the surface", "atoms_like_it_with_itself": 4, "bond_lengths_ang": {"Mo": [2.11], "surface Al": [1.82]}, "height_over_the_clean_face's_outermost_heavy_atom_ang": 2.2, "binding_energy_eV": {"r²SCAN": 685.38, "RPBE": 685.23, "PBEsol": 685.34}, "shifts": [{"from": "free MoF6's F bonded to Mo", "eV": {"r²SCAN": -3.69, "RPBE": -3.69, "PBEsol": -3.66}, "initial-state_part_in_r²SCAN_eV": -1.58, "final-state_part_in_r²SCAN_eV": -2.11}], "in_r²SCAN": {"bader_charge_without_and_with_the_hole_e": [-0.84, -0.1], "species'_gain_of_bader_electrons_with_the_hole": 0.59, "range_of_the_like_atoms'_initial-state_shifts_from_this_one_eV": [-0.11, 0.04], "correction_for_the_hole's_images_already_included_eV": -0.01}}, {"line": "F 1s", "atom": "F4", "which_is": "F in F5Mo, bonded to Mo", "atoms_like_it_with_itself": 1, "bond_lengths_ang": {"Mo": [1.9]}, "height_over_the_clean_face's_outermost_heavy_atom_ang": 4.1, "doubt": "The hole draws much of an electron from the slab, although it lies over 4 Å above the surface. That state may be weak in a spectrum, whose main line would then lie higher.", "binding_energy_eV": {"r²SCAN": 683.22, "RPBE": 683.26, "PBEsol": 683.33}, "shifts": [{"from": "free MoF6's F bonded to Mo", "eV": {"r²SCAN": -5.85, "RPBE": -5.66, "PBEsol": -5.67}, "initial-state_part_in_r²SCAN_eV": -3.49, "final-state_part_in_r²SCAN_eV": -2.36}], "in_r²SCAN": {"bader_charge_without_and_with_the_hole_e": [-0.62, 0.01], "species'_gain_of_bader_electrons_with_the_hole": 1.02, "correction_for_the_hole's_images_already_included_eV": -0.13}}, {"line": "Al 2p3/2", "atom": "Al5", "which_is": "surface Al bonded to 3 Al, and to 2 F of the species", "atoms_like_it_with_itself": 1, "bond_lengths_ang": {"Al": [2.67, 2.72, 2.99], "species F": [1.76, 1.82]}, "height_over_the_clean_face's_outermost_heavy_atom_ang": 1.3, "binding_energy_eV": {"r²SCAN": 73.89, "RPBE": 73.87, "PBEsol": 73.85}, "shifts": [{"from": "the substrate's own line", "eV": {"r²SCAN": 1.24, "RPBE": 1.22, "PBEsol": 1.2}, "initial-state_part_in_r²SCAN_eV": 1.04, "final-state_part_in_r²SCAN_eV": 0.2}], "in_r²SCAN": {"bader_charge_without_and_with_the_hole_e": [1.08, 0.5], "correction_for_the_hole's_images_already_included_eV": 0.0}}, {"line": "Al 2p3/2", "atom": "Al6", "which_is": "surface Al bonded to 6 Al, and to F of the species", "atoms_like_it_with_itself": 2, "bond_lengths_ang": {"Al": [2.81, 2.82, 2.82, 2.86, 2.88, 2.94], "species F": [1.82]}, "height_over_the_clean_face's_outermost_heavy_atom_ang": 0.4, "binding_energy_eV": {"r²SCAN": 73.28, "RPBE": 73.29, "PBEsol": 73.27}, "shifts": [{"from": "the substrate's own line", "eV": {"r²SCAN": 0.63, "RPBE": 0.64, "PBEsol": 0.63}, "initial-state_part_in_r²SCAN_eV": 0.53, "final-state_part_in_r²SCAN_eV": 0.1}], "in_r²SCAN": {"bader_charge_without_and_with_the_hole_e": [0.75, -0.4], "correction_for_the_hole's_images_already_included_eV": 0.0}}, {"line": "Al 2p3/2", "atom": "Al7", "which_is": "surface Al bonded to 9 Al, and to Mo of the species", "atoms_like_it_with_itself": 1, "bond_lengths_ang": {"Al": "2.63 to 2.96", "species Mo": [2.68]}, "height_over_the_clean_face's_outermost_heavy_atom_ang": -0.3, "binding_energy_eV": {"r²SCAN": 72.12, "RPBE": 72.19, "PBEsol": 72.21}, "shifts": [{"from": "the substrate's own line", "eV": {"r²SCAN": -0.53, "RPBE": -0.46, "PBEsol": -0.43}, "initial-state_part_in_r²SCAN_eV": -0.59, "final-state_part_in_r²SCAN_eV": 0.06}], "in_r²SCAN": {"bader_charge_without_and_with_the_hole_e": [-0.41, -1.99], "correction_for_the_hole's_images_already_included_eV": 0.0}}, {"line": "Al 2p3/2", "atom": "Al8", "which_is": "surface Al bonded to 8 Al, and to F of the species", "atoms_like_it_with_itself": 2, "bond_lengths_ang": {"Al": "2.76 to 2.96", "species F": [1.83]}, "height_over_the_clean_face's_outermost_heavy_atom_ang": 0.2, "binding_energy_eV": {"r²SCAN": 73.18, "RPBE": 73.19, "PBEsol": 73.16}, "shifts": [{"from": "the substrate's own line", "eV": {"r²SCAN": 0.53, "RPBE": 0.54, "PBEsol": 0.52}, "initial-state_part_in_r²SCAN_eV": 0.42, "final-state_part_in_r²SCAN_eV": 0.11}], "in_r²SCAN": {"bader_charge_without_and_with_the_hole_e": [0.7, -0.62], "range_of_the_like_atoms'_initial-state_shifts_from_this_one_eV": [0.0, 0.19], "correction_for_the_hole's_images_already_included_eV": 0.0}}], "agreement_of_the_functionals": {"shifts_whose_sign_they_agree_on": 8, "shifts_whose_sign_they_disagree_on": 0, "their_mean_span": "0.12 eV, or 4% of the shifts' mean size"}, "clean_face's_top_atoms'_binding_energies_in_r²SCAN_eV": ["Al bonded to 9 Al, 0.0 Å deep: 72.58", "Al bonded to 12 Al, 2.3 Å deep: 72.63"], "structure": {"about": "In Å, with z along the outward normal. The atoms with lines are numbered, and the rest of the species and the slab's nearest atoms follow.", "cell_ang": [[11.281, 0.0, 0.0], [-5.641, 9.77, 0.0], [0.0, 0.0, 22.0]], "atoms": ["Mo1 0.00 0.00 0.00", "F2 -3.18 1.61 -0.86", "F3 0.28 -2.09 -0.10", "F4 0.22 0.09 1.89", "Al5 -3.04 -0.20 -0.99", "Al6 0.40 2.58 -1.87", "Al7 -0.82 0.09 -2.54", "Al8 2.04 0.15 -2.09", "F 0.12 2.14 -0.13", "F 2.04 0.15 -0.26", "F -2.10 -0.29 0.50", "Al 0.49 -2.36 -1.89", "Al -2.39 2.58 -2.29", "Al 0.54 1.01 -4.60", "Al -0.90 -1.53 -4.63", "Al -2.31 -2.36 -2.38", "Al -2.39 0.97 -4.57", "Al 3.17 2.65 -2.33", "Al 3.36 -2.32 -2.28", "Al -0.95 5.04 -2.25", "Al 4.85 0.19 -2.28", "Al 5.93 2.69 -2.40", "Al 1.81 5.06 -2.26", "Al 3.30 0.95 -4.56", "Al 1.87 -1.47 -4.51", "Al 6.26 -2.14 -2.12", "Al -0.93 3.40 -4.57", "Al 1.84 3.43 -4.58"]}, "run_times": ["the ground state of a slab in VASP, in PBEsol and then RPBE and then r²SCAN (71 atoms): 1,687 s on 16 vCPUs (AMD EPYC).", "a core hole of a slab in VASP, in PBEsol and then RPBE and then r²SCAN, 8 runs (71 atoms): 1,615 to 3,658 s each on 16 vCPUs (AMD EPYC, Intel Xeon)."]}